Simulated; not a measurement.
{"formula": "SrPtIn3", "space_group": "Pnma", "property": "Bader charges", "method": {"name": "r²SCAN, with Bader's analysis of the density", "program": "our DFT code", "known_error": "In our tests on over 100 crystals, our DFT code's and VASP's mean charges of an element differed by 0.01 e in the median, and by about 0.3 e at most, in perchlorates, where our DFT code's match a calculation with all the electrons."}, "notes": ["Sites are numbered by element in the order of the structure's list, and are given only where an element's atoms differ by 0.05 e or more.", "A Bader charge is not an oxidation state: in a salt it's usually smaller, and in an alloy it also counts how the atoms share the space.", "Our own script averages the atoms' charges, and gives any maximum of the density on a bond between two like atoms of a non-metal or metalloid to those atoms.", "Electrons between the atoms, as in an electride, count as an atom's unless the density has a maximum there.", "The values leave out spin–orbit coupling."], "values": {"mean_charges_e": {"Sr": 1.34, "Pt": -1.43, "In": 0.03}, "charges_of_unlike_sites_e": {"In1": 0.23, "In2": -0.19, "In3": 0.05}, "mean_basin_volumes_Å3": {"Sr": 20.5, "Pt": 26.5, "In": 25.9}}, "structure": {"cell": {"a": 9.093, "b": 4.55, "c": 12.046}, "sites": [["Sr", "4c", 0.1943, 0.25, 0.0033], ["Pt", "4c", 0.1092, 0.25, 0.3587], ["In", "4c", 0.0583, 0.25, 0.5865], ["In", "4c", 0.3582, 0.25, 0.7125], ["In", "4c", 0.3925, 0.25, 0.2943]], "relaxed_in": "r²SCAN", "starting_structure": "a calculated one from the Alexandria database"}, "ground_state": {"method": "r²SCAN", "program": "our DFT code", "energy_above_hull_meV_per_atom": 30, "magnetic_order": "none"}, "run_times": {"this_property": ["Our DFT code, r²SCAN single point with Bader charges (20 atoms, 168 k-points): 40 s on 16 vCPUs (Intel Xeon)."]}}